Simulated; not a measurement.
{"formula": "C13H10CuN2O6", "space_group": "P-1", "property": "refractive index and optical absorption", "method": {"name": "r²SCAN+rVV10 by independent particles, moved to HSE06's gap, without excitons, local fields, phonons or spin–orbit coupling", "program": "dft", "known_error": "We have no test on magnets, and in our tests on 54 other crystals with direct gaps over 1.2 eV, it missed the refractive index measured below the gap by 3% on average."}, "notes": ["In a magnet one shift for all transitions is crude, and those within an ion's own shell, which colour many such crystals, are missing. Local fields, which are strong in a molecule or a molecular ion, would lower the index most along its bonds, and can halve the birefringence, though they hardly changed a carbonate's.", "The onsets share the error of HSE06's gap. In our tests on nine magnetic oxides of copper, HSE06's gap was always wider than the measured one, by 1.4 eV on average.", "Coordinates of k are in the reciprocal axes of the conventional cell.", "The remaining notes are on the crystal's structure and ground state.", "r²SCAN binds monovalent Cu in oxides too weakly against divalent Cu and the metal, by about 0.1 eV for each Cu atom in our test against measurement. So it makes Cu₂O unstable against CuO and Cu, though the real one is stable.", "Without a U, the gap in r²SCAN+rVV10 of a compound with moments on an open d shell can be several times too narrow.", "r²SCAN+rVV10 can choose the wrong magnetic order, or give one to a crystal that really has none."], "caution": "The crystal's structure or ground state is in some doubt; see the notes after the results.", "structure": {"cell": {"a": 8.257, "b": 9.179, "c": 9.437, "alpha": 117.89, "beta": 107.68, "gamma": 94.57}, "sites": [["N", "2i", 0.1577, 0.3916, 0.2873], ["N", "2i", 0.2558, 0.1233, 0.1186], ["H", "2i", 0.0047, 0.1189, 0.7607], ["H", "2i", 0.0776, 0.3231, 0.5976], ["H", "2i", 0.1396, 0.7188, 0.1055], ["H", "2i", 0.1437, 0.8856, 0.627], ["H", "2i", 0.1811, 0.5836, 0.5259], ["H", "2i", 0.2345, 0.4766, 0.9204], ["H", "2i", 0.2742, 0.0554, 0.4969], ["H", "2i", 0.3369, 0.7942, 0.8147], ["H", "2i", 0.4069, 0.9594, 0.1338], ["H", "2i", 0.4809, 0.3206, 0.905], ["Cu", "2i", 0.3477, 0.2984, 0.3692], ["C", "2i", 0.0356, 0.427, 0.6817], ["C", "2i", 0.0687, 0.6473, 0.9656], ["C", "2i", 0.0732, 0.3078, 0.1126], ["C", "2i", 0.094, 0.0799, 0.8387], ["C", "2i", 0.1055, 0.5213, 0.3877], ["C", "2i", 0.1234, 0.5126, 0.8608], ["C", "2i", 0.1402, 0.1654, 0.0173], ["C", "2i", 0.1686, 0.9477, 0.7642], ["C", "2i", 0.2785, 0.8987, 0.8681], ["C", "2i", 0.3198, 0.9904, 0.0461], ["C", "2i", 0.4207, 0.8045, 0.4323], ["C", "2i", 0.4612, 0.2632, 0.6733], ["C", "2i", 0.4805, 0.4548, 0.7332], ["O", "2i", 0.2821, 0.179, 0.5572], ["O", "2i", 0.2961, 0.8569, 0.3786], ["O", "2i", 0.4267, 0.4874, 0.6115], ["O", "2i", 0.4626, 0.8007, 0.5715], ["O", "2i", 0.453, 0.436, 0.1106], ["O", "2i", 0.49, 0.7625, 0.1893]], "relaxed_in": "r²SCAN+rVV10", "starting_structure": "a measured one from the Crystallography Open Database"}, "values": {"refractive_index_at_long_wavelengths": 1.82, "electronic_permittivity": 3.3, "refractive_index_at_589_nm": 1.87, "refractive_index_at_589_nm_by_polarisation": {"at 45° from a": 1.55, "at 36° from c": 1.97, "at 48° from b": 2.05}, "birefringence_at_long_wavelengths": 0.435, "birefringence_at_589_nm": 0.497, "abbe_number": 21, "onset_of_direct_absorption_at_1_per_μm_eV": 3.59, "onset_above_band_gap_eV": 0.07, "onset_of_direct_absorption_at_10_per_μm_eV": 4.38, "direct_absorption_at_589_nm_per_μm": 0, "efficiency_of_an_ideal_solar_cell_0.5_μm_thick_by_direct_absorption_percent": 0.6}, "ground_state": {"method": "r²SCAN+rVV10", "program": "dft", "energy_above_hull_meV_per_atom": 223, "magnetic_order": "ferromagnetic", "kind_of_order_is_decided_in_this_method": false}, "notes_on_the_results": {"notes": ["Every transition is moved up by 1.39 eV, which makes the least direct gap 3.57 eV, as in HSE06. The band gap in HSE06 is 3.52 eV, and without a phonon or the flip of a spin nothing is absorbed between the two.", "The transition across r²SCAN+rVV10's least direct gap, at a point near k = (0.07, 0.4, −0.07), is forbidden or nearly so: its Kane energy 2|p|²/m is under 0.01 eV. The first transition at that point whose mean Kane energy is 1 eV or more lies 1.03 eV higher.", "Some polarisation reaches 1 per μm at 3.57 eV, and at 4.39 eV all of them do, a spread of 0.82 eV. The first polarisation lies at 52° from b and the last at 25° from c, 86° apart. In between, the strongest absorption falls back to 0.34 per μm, at 3.69 eV.", "Up to 11 eV, the mean ε₂, smoothed by 0.1 eV, has 5 peaks, of which the lowest in energy and the most prominent are 2.9 at 4.6 eV, 3.1 at 5.1 eV, 2.8 at 7.1 eV and 1.7 at 8.6 eV.", "The remaining notes are on the crystal's structure and ground state.", "Its volume ends 7% smaller than in the measured structure from which it began. The calculation leaves out thermal and zero-point expansion.", "The magnetic order is undecided, since the lowest states are too close to rank with confidence."]}, "run_times": {"this_property": ["HSE06 single point with band energies (64 atoms, 18 k-points, bands at 7 k-points, spin-polarised): 60 s on 32 vCPUs (AMD EPYC).", "r²SCAN+rVV10 single point with independent-particle optics (64 atoms, 64 k-points, 275 bands, k·p interpolation between the k-points, spin-polarised): 3.4 min on 16 vCPUs (Intel Xeon).", "r²SCAN+rVV10 single point with independent-particle optics (64 atoms, 64 k-points, 1 k-point for the optics, 82 empty bands, spin-polarised): 3.2 min on 16 vCPUs (Intel Xeon).", "Together these used 2.3 vCPU-hours."]}}